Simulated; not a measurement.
{"material": "I4/mcm Mo₂B(101) on Cmc2₁ MoP₂(021)", "family": "joints between two conductors", "design": {"substrate": "MoP2", "film": "Mo2B", "fit": 1}, "method": "One abrupt interface between two stoichiometric slabs in vacuum, at 0 K, with the film strained to the substrate. Indices are on the axes of each space group's standard setting. Each crystal was relaxed beforehand in r²SCAN+rVV10 in VASP. The learned potential PET-MAD ranked its faces and endings, and with D3 chose the arrangement, and but for magnetic metals and some other magnets set the film's thinning and inner displacements and each slab's far face, which DFT holds as they are. r²SCAN+rVV10 in our DFT code (PAW, 480 eV, dipole correction) relaxed up to 6 Å on each side of the interface, and the same atoms of each slab alone, for up to three pairs of endings. The values are those of the pair with the highest work of separation less the cost of its two cuts, which is the potential's less what the bare slabs gain in DFT.", "check_against_measurements": {"summary": "The works were compared with published values for 30 pairs. The 6 pairs of solid elements, whose values rest on estimated surface energies, were 0.27 J/m² off (root mean square), but the 24 of a metal on a carbide, nitride or boride, mostly measured as liquid drops and then raised by 28% (the median by which the solid metals' calculated surface energies exceed their liquids' measured surface tensions), were 1.3 J/m² too high on average, and their differences hardly beat predicting none (1.15 against 1.26 J/m²). The work functions of 41 faces, nearly all of elements, were 0.31 eV off, and 0.11 eV too low on average. Works between other compounds, and the distance, are unchecked. About a fifth of the library was added after this comparison: most of its magnets, ordered alloys and semimetals, every crystal of over 24 atoms, and those with Pr, Nd or a noble gas.", "properties": {"work of separation": {"bar": "missed, with an error in a change of 1.18 J/m², against a bar of 0.45 and 1.44 for predicting no change", "least_change_taken_as_resolved": "1.45 J/m²"}, "contact potential": {"bar": "missed, with an error in a change of 0.41 eV, against a bar of 0.30 and 0.82 for predicting no change", "least_change_taken_as_resolved": "0.45 eV"}}}, "warnings": ["Nothing tests how far the two crystals would react in time, or whether this interface could be grown. Other faces, endings or oxygen contents can give very different values."], "caution": "Some of these results are doubtful; see the notes after them.", "substrate": {"formula": "MoP2", "space_group": "Cmc2_1", "lattice_lengths_A": [3.156, 11.183, 4.99], "face": "(021)", "cells_in_the_ending": 1, "outer_planes_before_relaxing": "P, Mo at 0.8 Å, Mo at 1.2 Å, P at 1.6 Å", "on_the_relaxed_bare_face": "each element's outermost atom lies at a depth of 0.0 Å for P and 0.8 Å for Mo", "bare_work_function_eV": 4.78}, "film": {"formula": "Mo2B", "space_group": "I4/mcm", "lattice_lengths_A": [5.533, 5.533, 4.753], "face": "(101)", "cells_in_the_ending": 1, "outer_planes_before_relaxing": "MoB, Mo at 0.6 Å, MoB at 1.9 Å, Mo at 2.4 Å", "on_the_relaxed_bare_face": "each element's outermost atom lies at a depth of 0.0 Å for Mo and 0.4 Å for B", "note": "The lattice lengths are the unstrained crystal's, and the bare levels the strained film's.", "bare_work_function_eV": 4.19}, "fit": "5 cells of Mo₂B(101) on 4 of MoP₂(021), with [13-1] along [31-2], in 94.6 Å² and 201 atoms; the film is strained by −1.5% and −4.8% in the plane and +2.4% along its normal", "values": {"work_of_separation_J_per_m2": 3.88, "shortest_distance_across_A": 2.11, "contact_potential_eV": -0.59}, "standard_errors": {}, "definitions": {"work_of_separation_J_per_m2": "The energy to part the interface into two relaxed slabs, with the film still strained.", "shortest_distance_across_A": "The shortest distance between an atom of the substrate and one of the film.", "contact_potential_eV": "The film's work function less the substrate's, on the bare faces that join."}, "search": ["the learned potential PET-MAD, with D3's dispersion, relaxed 32 placings, and has a work of separation of 3.73 J/m² for this one", "MoP₂ ends, before relaxing and in one cell of its face, in P, Mo at 0.8 Å, Mo at 1.2 Å, P at 1.6 Å", "Mo₂B ends, before relaxing and in one cell of its face, in MoB, Mo at 0.6 Å, MoB at 1.9 Å, Mo at 2.4 Å"], "other_endings": [], "bonding": "shortest distance across 2.11 Å (B–P, the film's atom first); contacts within 1.17 times their covalent radii and 0.7 Å of both atoms' shortest: B–P 3.2 per nm² at 2.11–2.18 Å, Mo–P 16.9 per nm² at 2.31–2.94 Å, B–Mo 1.1 per nm² at 2.43 Å, Mo–Mo 11.6 per nm² at 2.50–3.30 Å", "structure": {"cell_A": [[4.734, 7.494, 0.0], [-7.889, 7.494, 0.0], [0.0, 0.0, 40.32]], "symbols": "P P P Mo Mo P P P P Mo Mo P P P P Mo Mo P P P P Mo Mo P P P P Mo Mo P P P P Mo Mo P P P P Mo Mo P P P P Mo Mo P P P P Mo Mo P P P P Mo Mo P P P P Mo Mo P P P P Mo Mo P P P P Mo Mo P P P P Mo Mo P P P P Mo Mo P P P P Mo Mo P Mo B Mo Mo B Mo Mo B Mo Mo B Mo Mo B Mo Mo B Mo Mo B Mo Mo B Mo Mo B Mo Mo B Mo Mo B Mo Mo B Mo Mo B Mo Mo B Mo Mo B Mo Mo B Mo Mo B Mo Mo B Mo Mo B Mo Mo B Mo Mo B Mo Mo B Mo Mo B Mo Mo B Mo Mo B Mo Mo B Mo Mo B Mo Mo B Mo Mo B Mo Mo B Mo Mo B Mo Mo B Mo Mo B Mo Mo B Mo Mo B Mo", "substrate_atoms": 96, "positions_from_the_learned_potential_A": [[-3.15, 11.28, 6.99], [-3.15, 13.43, 6.87], [-3.15, 8.23, 8.17], [-1.57, 10.08, 8.44], [-1.58, 13.3, 8.85], [-3.15, 11.55, 9.66], [-3.16, 14.35, 10.43], [-1.58, 9.0, 10.68], [-3.16, 11.5, 11.8], [-1.58, 13.4, 12.13], [-3.16, 9.12, 12.6], [-3.16, 14.87, 13.37], [-1.58, 10.19, 14.2], [-1.58, 12.33, 14.39], [-3.15, 14.82, 15.51], [-3.15, 9.22, 15.84], [-3.15, 12.41, 16.3], [-1.57, 10.69, 17.11], [-1.62, 13.5, 17.87], [-3.07, 8.16, 18.09], [-1.63, 10.64, 19.35], [-3.19, 12.54, 19.58], [-1.54, 8.38, 20.07], [-6.15, 6.5, 20.67], [0.01, 11.28, 6.99], [-4.73, 5.94, 6.87], [0.0, 8.23, 8.17], [1.58, 10.08, 8.44], [-3.15, 5.81, 8.85], [0.0, 11.55, 9.66], [-4.73, 6.86, 10.43], [1.58, 9.0, 10.68], [0.0, 11.5, 11.8], [-3.16, 5.9, 12.13], [0.0, 9.12, 12.6], [-4.73, 7.37, 13.37], [1.58, 10.19, 14.2], [-3.16, 4.84, 14.39], [-4.73, 7.33, 15.52], [-0.0, 9.23, 15.84], [-4.73, 4.95, 16.3], [-3.15, 3.2, 17.12], [-3.15, 6.0, 17.98], [-0.05, 8.17, 18.06], [-3.14, 3.13, 19.31], [-4.8, 4.92, 19.45], [1.57, 8.24, 19.82], [-3.21, 7.61, 21.5], [1.58, 3.78, 6.99], [1.58, 5.94, 6.87], [-6.31, 8.23, 8.17], [-4.73, 10.08, 8.44], [3.16, 5.81, 8.85], [1.58, 4.06, 9.66], [1.58, 6.86, 10.43], [-4.74, 9.0, 10.68], [1.58, 4.0, 11.8], [3.16, 5.9, 12.13], [-6.31, 9.12, 12.6], [1.58, 7.37, 13.37], [-4.73, 10.19, 14.2], [-4.73, 12.33, 14.39], [1.58, 7.33, 15.52], [-6.31, 9.24, 15.84], [1.58, 4.94, 16.31], [-4.71, 10.68, 17.12], [3.19, 6.0, 17.86], [-6.35, 8.17, 18.05], [-4.78, 10.62, 19.37], [1.56, 5.04, 19.45], [-4.72, 8.26, 19.81], [3.03, 6.57, 20.58], [-1.57, 3.78, 6.99], [-1.57, 5.94, 6.87], [3.16, 8.23, 8.17], [0.0, 2.58, 8.44], [0.0, 5.81, 8.85], [-1.57, 4.06, 9.66], [-1.58, 6.86, 10.43], [-0.0, 1.5, 10.68], [-1.58, 4.0, 11.8], [0.0, 5.9, 12.13], [-1.58, 1.63, 12.6], [-1.58, 7.37, 13.37], [0.0, 2.69, 14.2], [0.0, 4.84, 14.39], [-1.58, 7.32, 15.52], [-1.57, 1.73, 15.83], [-1.58, 4.93, 16.32], [0.01, 3.21, 17.09], [-0.07, 6.0, 17.9], [3.25, 8.17, 18.05], [-0.07, 3.18, 19.33], [-1.59, 5.02, 19.65], [-0.0, 0.86, 19.94], [0.13, 6.43, 20.72], [-2.71, 3.39, 33.45], [1.43, 8.66, 33.14], [-0.46, 10.04, 33.01], [-0.13, 7.71, 31.75], [2.13, 7.64, 31.57], [1.8, 9.86, 31.14], [-0.45, 9.91, 29.92], [-0.79, 12.17, 29.55], [1.13, 7.5, 29.34], [1.86, 9.67, 28.08], [-0.01, 10.94, 27.78], [-0.71, 8.73, 27.49], [1.17, 7.39, 26.22], [0.77, 9.7, 25.97], [-1.11, 10.93, 25.62], [-0.61, 8.6, 24.43], [1.68, 8.33, 24.05], [1.17, 10.65, 23.75], [-1.02, 10.87, 22.28], [2.37, 7.23, 22.53], [0.49, 8.49, 22.1], [-2.39, 7.88, 33.45], [-2.99, 5.66, 33.14], [-4.88, 7.04, 33.01], [-4.54, 4.71, 31.75], [-2.29, 4.64, 31.57], [-2.62, 6.86, 31.14], [-4.87, 6.91, 29.92], [-5.2, 9.17, 29.55], [-3.29, 4.5, 29.34], [-2.56, 6.67, 28.08], [-4.43, 7.95, 27.78], [-5.13, 5.73, 27.49], [-3.24, 4.39, 26.22], [-3.66, 6.75, 26.07], [-5.52, 7.97, 25.66], [-4.96, 5.6, 24.49], [-2.75, 5.29, 23.95], [-3.24, 7.66, 23.94], [-5.43, 7.93, 22.59], [-2.08, 4.22, 22.36], [-3.98, 5.39, 21.9], [-2.08, 12.38, 33.45], [-2.67, 10.16, 33.14], [-4.56, 11.54, 33.01], [-4.23, 9.21, 31.75], [-1.97, 9.14, 31.57], [-2.31, 11.36, 31.14], [-4.55, 11.41, 29.92], [3.0, 6.17, 29.55], [-2.98, 9.0, 29.34], [-2.25, 11.16, 28.08], [-4.11, 12.44, 27.78], [-4.81, 10.23, 27.49], [-2.92, 8.93, 26.24], [-3.34, 11.23, 26.03], [2.67, 4.92, 25.62], [-4.65, 10.11, 24.4], [-2.43, 9.84, 23.85], [-2.89, 12.11, 23.84], [2.76, 4.85, 22.4], [-1.79, 8.76, 22.46], [-3.63, 10.01, 21.81], [-6.49, 9.38, 33.45], [-7.09, 7.16, 33.14], [-1.09, 1.05, 33.01], [-3.91, 13.71, 31.75], [-6.39, 6.14, 31.57], [-6.72, 8.36, 31.14], [3.65, 8.41, 29.92], [-1.42, 3.17, 29.55], [-2.66, 13.49, 29.34], [-6.67, 8.17, 28.08], [-0.64, 1.95, 27.78], [3.39, 7.23, 27.49], [-2.61, 13.4, 26.24], [0.13, 0.74, 26.03], [-1.73, 1.98, 25.63], [3.52, 7.1, 24.5], [-6.82, 6.8, 24.09], [0.54, 1.65, 23.82], [-1.63, 1.87, 22.47], [-1.38, 13.22, 22.65], [-3.24, 14.35, 22.19], [1.71, 6.38, 33.45], [1.12, 4.16, 33.14], [-0.78, 5.55, 33.01], [-0.44, 3.22, 31.75], [1.81, 3.14, 31.57], [1.48, 5.36, 31.14], [-0.77, 5.41, 29.92], [-1.1, 7.67, 29.55], [0.81, 3.0, 29.34], [1.54, 5.17, 28.08], [-0.33, 6.45, 27.78], [-1.02, 4.23, 27.49], [0.86, 2.92, 26.2], [0.44, 5.22, 26.0], [-1.43, 6.42, 25.62], [-0.89, 4.11, 24.38], [1.36, 3.81, 23.89], [0.9, 6.14, 23.81], [-1.36, 6.37, 22.49], [-5.87, 10.24, 22.51], [0.15, 3.84, 21.87]], "relaxed_positions_A": [[-3.15, 11.28, 6.99], [-3.15, 13.43, 6.87], [-3.15, 8.23, 8.17], [-1.57, 10.08, 8.44], [-1.58, 13.3, 8.85], [-3.15, 11.55, 9.66], [-3.16, 14.35, 10.43], [-1.58, 9.0, 10.68], [-3.16, 11.5, 11.8], [-1.58, 13.4, 12.13], [-3.16, 9.12, 12.6], [-3.16, 14.87, 13.37], [-1.58, 10.19, 14.2], [-1.58, 12.33, 14.39], [-3.15, 14.82, 15.51], [-3.14, 9.23, 15.84], [-3.15, 12.43, 16.32], [-1.57, 10.7, 17.13], [-1.61, 13.51, 17.9], [-3.08, 8.15, 18.1], [-1.63, 10.65, 19.35], [-3.2, 12.53, 19.62], [-1.53, 8.39, 20.11], [-6.19, 6.53, 20.66], [0.01, 11.28, 6.99], [-4.73, 5.94, 6.87], [0.0, 8.23, 8.17], [1.58, 10.08, 8.44], [-3.15, 5.81, 8.85], [0.0, 11.55, 9.66], [-4.73, 6.86, 10.43], [1.58, 9.0, 10.68], [0.0, 11.5, 11.8], [-3.16, 5.9, 12.13], [0.0, 9.12, 12.6], [-4.73, 7.37, 13.37], [1.58, 10.19, 14.2], [-3.16, 4.84, 14.39], [-4.72, 7.33, 15.53], [-0.0, 9.24, 15.85], [-4.73, 4.95, 16.31], [-3.16, 3.21, 17.15], [-3.15, 6.0, 17.99], [-0.03, 8.18, 18.09], [-3.13, 3.14, 19.34], [-4.81, 4.96, 19.49], [1.57, 8.25, 19.88], [-3.21, 7.54, 21.5], [1.58, 3.78, 6.99], [1.58, 5.94, 6.87], [-6.31, 8.23, 8.17], [-4.73, 10.08, 8.44], [3.16, 5.81, 8.85], [1.58, 4.06, 9.66], [1.58, 6.86, 10.43], [-4.74, 9.0, 10.68], [1.58, 4.0, 11.8], [3.16, 5.9, 12.13], [-6.31, 9.12, 12.6], [1.58, 7.37, 13.37], [-4.73, 10.19, 14.2], [-4.73, 12.33, 14.39], [1.58, 7.33, 15.53], [-6.31, 9.24, 15.84], [1.58, 4.95, 16.31], [-4.73, 10.69, 17.13], [3.17, 6.01, 17.88], [-6.34, 8.18, 18.07], [-4.78, 10.63, 19.36], [1.56, 5.06, 19.47], [-4.72, 8.27, 19.84], [3.03, 6.58, 20.6], [-1.57, 3.78, 6.99], [-1.57, 5.94, 6.87], [3.16, 8.23, 8.17], [0.0, 2.58, 8.44], [0.0, 5.81, 8.85], [-1.57, 4.06, 9.66], [-1.58, 6.86, 10.43], [-0.0, 1.5, 10.68], [-1.58, 4.0, 11.8], [0.0, 5.9, 12.13], [-1.58, 1.63, 12.6], [-1.58, 7.37, 13.37], [0.0, 2.69, 14.2], [0.0, 4.84, 14.39], [-1.58, 7.32, 15.52], [-1.57, 1.74, 15.84], [-1.58, 4.94, 16.32], [0.01, 3.22, 17.12], [-0.06, 6.02, 17.9], [3.24, 8.17, 18.07], [-0.06, 3.18, 19.35], [-1.56, 5.04, 19.63], [-0.01, 0.84, 20.0], [0.09, 6.46, 20.69], [-2.71, 3.34, 33.52], [1.43, 8.62, 33.21], [-0.46, 10.0, 33.08], [-0.13, 7.67, 31.83], [2.13, 7.6, 31.65], [1.79, 9.82, 31.21], [-0.45, 9.86, 29.99], [-0.79, 12.12, 29.62], [1.12, 7.45, 29.41], [1.85, 9.62, 28.15], [-0.01, 10.9, 27.85], [-0.71, 8.68, 27.56], [1.16, 7.36, 26.28], [0.76, 9.67, 26.06], [-1.12, 10.89, 25.68], [-0.6, 8.58, 24.46], [1.69, 8.32, 24.09], [1.17, 10.63, 23.82], [-1.02, 10.87, 22.22], [2.35, 7.2, 22.58], [0.5, 8.47, 22.13], [-2.39, 7.84, 33.52], [-2.99, 5.62, 33.21], [-4.88, 7.0, 33.08], [-4.55, 4.67, 31.83], [-2.29, 4.6, 31.65], [-2.62, 6.82, 31.21], [-4.87, 6.87, 29.99], [-5.21, 9.12, 29.62], [-3.29, 4.46, 29.41], [-2.56, 6.62, 28.15], [-4.43, 7.9, 27.85], [-5.13, 5.69, 27.56], [-3.25, 4.35, 26.29], [-3.67, 6.7, 26.13], [-5.53, 7.92, 25.71], [-4.96, 5.57, 24.53], [-2.74, 5.28, 24.01], [-3.24, 7.64, 23.98], [-5.44, 7.91, 22.6], [-2.08, 4.2, 22.45], [-3.98, 5.36, 21.93], [-2.08, 12.34, 33.52], [-2.67, 10.12, 33.21], [-4.56, 11.5, 33.08], [-4.23, 9.17, 31.83], [-1.97, 9.1, 31.65], [-2.31, 11.32, 31.21], [-4.56, 11.36, 29.99], [3.0, 6.13, 29.62], [-2.98, 8.95, 29.41], [-2.25, 11.12, 28.15], [-4.11, 12.4, 27.85], [-4.81, 10.18, 27.56], [-2.93, 8.88, 26.3], [-3.34, 11.19, 26.11], [2.66, 4.88, 25.68], [-4.65, 10.09, 24.45], [-2.43, 9.82, 23.9], [-2.87, 12.08, 23.91], [2.81, 4.81, 22.43], [-1.79, 8.73, 22.5], [-3.65, 9.99, 21.85], [-6.5, 9.34, 33.52], [-7.09, 7.12, 33.21], [-1.09, 1.0, 33.08], [-3.91, 13.66, 31.83], [-6.39, 6.1, 31.65], [-6.73, 8.32, 31.21], [3.65, 8.36, 29.99], [-1.42, 3.13, 29.62], [-2.66, 13.45, 29.41], [-6.67, 8.12, 28.15], [-0.64, 1.91, 27.85], [3.39, 7.19, 27.56], [-2.61, 13.36, 26.3], [0.12, 0.71, 26.1], [-1.74, 1.94, 25.68], [3.51, 7.07, 24.56], [-6.83, 6.79, 24.16], [0.54, 1.63, 23.87], [-1.63, 1.83, 22.5], [-1.38, 13.17, 22.66], [-3.26, 14.31, 22.25], [1.71, 6.34, 33.52], [1.11, 4.12, 33.21], [-0.78, 5.5, 33.08], [-0.44, 3.17, 31.83], [1.81, 3.1, 31.65], [1.48, 5.32, 31.21], [-0.77, 5.37, 29.99], [-1.1, 7.63, 29.62], [0.81, 2.96, 29.41], [1.54, 5.12, 28.15], [-0.33, 6.4, 27.85], [-1.03, 4.19, 27.56], [0.86, 2.88, 26.25], [0.43, 5.18, 26.08], [-1.44, 6.4, 25.69], [-0.89, 4.1, 24.44], [1.37, 3.8, 23.93], [0.91, 6.12, 23.89], [-1.33, 6.35, 22.51], [-5.86, 10.21, 22.54], [0.15, 3.83, 21.91]], "largest_force_eV_per_A": 0.052}, "notes_on_the_results": {"warnings": ["The joined cell has rearranged, moving an atom of P in MoP₂ by 1.2 Å, and another search could end elsewhere.", "The crystals have begun to react or mix, and the values include that. These atoms have lost at least half of their shortest bonds to their own crystal, and are bonded to the other: 1 P of MoP₂ (from Mo to B)."]}, "run_times": ["structure search with the learned potential PET-MAD and D3 (201 atoms): 305 s on 16 vCPUs (Intel Xeon).", "r²SCAN+rVV10 relaxation of a slab in our DFT code, 3 runs (96 to 201 atoms): 131 to 747 s each on 16 vCPUs (Intel Xeon).", "r²SCAN+rVV10 single point of a slab in our DFT code (201 atoms): 306 s on 60 vCPUs (AMD EPYC).", "r²SCAN+rVV10 single point of a slab in our DFT code, 2 runs (96 to 105 atoms): 154 to 205 s each on 16 vCPUs (Intel Xeon)."]}